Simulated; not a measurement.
{"formula": "CoPdBr4", "space_group": "C2/c", "property": "electric field gradients and quadrupole couplings", "method": {"name": "r²SCAN+U+rVV10 (U = 2.3 eV on Co)", "program": "dft", "known_error": "In our tests on 74 crystals, none a known magnet or with a U, 83 quadrupole couplings lay typically 10% from the measured ones, but small ones can be far off, and in four salts with nearly degenerate d orbitals Fe's Mössbauer splittings were mostly 1.6 to 3 times too large."}, "notes": ["The gradients are for atoms at rest. Vzz is the tensor's principal value of largest size. A coupling is the size of eQVzz/h, for the isotope's tabulated quadrupole moment Q (Stone, IAEA, INDC(NDS)-0833, 2021). A site's number counts its element's sites in the structure's order.", "The gradients are those of the magnetic state, whose order, uneven filling of the orbitals or slight distortion can give a site a gradient or an asymmetry that the structure's symmetry forbids. Where it makes a site's atoms differ, the largest is given. An NQR line leaves out the hyperfine field of that order, which would split it.", "The remaining notes are on the crystal's structure and ground state.", "In our tests on five chlorides and bromides, the gap in r²SCAN with a U was up to 1.5 eV too narrow.", "r²SCAN+U+rVV10 can choose the wrong magnetic order, or give one to a crystal that really has none."], "caution": "Some of these results are doubtful; see the notes after them.", "values": {"sites": {"Co": {"Vzz_1e21_V_per_m2": 8.26, "asymmetry": 0.17, "isotope": "59Co", "quadrupole_coupling_size_MHz": 83.9, "highest_NQR_line_MHz": 17.9}, "Pd": {"Vzz_1e21_V_per_m2": null}, "Br1": {"Vzz_1e21_V_per_m2": 22.0, "asymmetry": 0.42, "Vzz_axis": "towards a neighbouring Pd", "isotope": "79Br", "quadrupole_coupling_size_MHz": 164, "highest_NQR_line_MHz": 84.6}, "Br2": {"Vzz_1e21_V_per_m2": 34.0, "asymmetry": 0.85, "Vzz_axis": "towards a neighbouring Pd", "isotope": "79Br", "quadrupole_coupling_size_MHz": 254, "highest_NQR_line_MHz": 141}}}, "structure": {"cell": {"a": 7.139, "b": 14.398, "c": 6.979, "beta": 119.56}, "sites": [["Co", "4e", 0, 0.063, 0.25], ["Pd", "4e", 0, 0.5592, 0.25], ["Br", "8f", 0.2331, 0.0617, 0.6963], ["Br", "8f", 0.2483, 0.1796, 0.226]], "relaxed_in": "r²SCAN+U+rVV10 (U = 2.3 eV on Co)", "starting_structure": "a calculated one from the Alexandria database"}, "ground_state": {"method": "r²SCAN+U+rVV10", "program": "dft", "energy_above_hull_meV_per_atom": 36, "magnetic_order": "antiferromagnetic"}, "notes_on_the_results": {"notes": ["In 10²¹ V/m², Vzz comes out as −21.9 (asymmetry 0.01) at Pd. That isn't given as a value, since it's what is left of large parts that cancel, on which our codes have disagreed.", "By Löwdin's projections, Br1's p orbital along the axis of Vzz holds 1.65 electrons, and the two across it 1.86 each on average; Br2's p orbital along the axis of Vzz holds 1.59 electrons, and the two across it 1.89 each on average. These counts move charge from anions to cations, so they compare only between sites with like neighbours, and to about 0.03 electron. In our tests such counts followed large changes of a gradient, but not always those of about 10%.", "Where the asymmetry is near 1, Vzz's sign and axis say little.", "The remaining notes are on the crystal's structure and ground state.", "The electrons with a U may settle in several states, and this is the lowest that a search found in this cell."]}, "run_times": {"this_property": ["r²SCAN+U+rVV10 single point with electric field gradients (24 atoms, 64 k-points, spin-polarised): 83 s on 16 vCPUs (Intel Xeon).", "r²SCAN+U+rVV10 single point (24 atoms, 64 k-points, spin-polarised): 87 s on 16 vCPUs (Intel Xeon).", "Together these used 45 vCPU-minutes."]}}